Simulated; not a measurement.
{"formula": "GeOSe", "space_group": "P2_1/c", "property": "dielectric response", "method": {"name": "r²SCAN perturbation theory for the field, and r²SCAN+rVV10 finite displacements for the vibrations, at 0 K", "program": "dft", "known_error": "In our tests against measurements, in r²SCAN, electronic permittivities of main-group and closed-shell compounds were typically 4% too high (65 crystals), and static ones under 20 were 4% off (85, mostly measured at room temperature)."}, "notes": ["The indices and the reflectance, at normal incidence, hold well below the gap and above the vibrations, and the polarisability is by Clausius and Mossotti's relation. A single permittivity is a mean over directions, and the single index and the reflectance follow from the mean electronic permittivity. The principal indices are listed lowest first, and the birefringence is their spread.", "Tensors have x along a and y in the plane of a and b, and a Born tensor is that of the atom at its site's listed position, with a row for each direction of the field.", "The listed frequencies are harmonic, at Γ and transverse, with each degenerate set given once. Stability away from Γ wasn't calculated.", "The remaining notes are on the crystal's structure and ground state.", "The gap in r²SCAN+rVV10 is typically 20 to 30% too narrow, by our tests."], "caution": "The crystal's structure or ground state is in some doubt; see the notes after the results.", "values": {"static_permittivity": 7.42, "electronic_permittivity": 4.65, "ionic_permittivity": 2.77, "refractive_index": 2.16, "principal_refractive_indices": [1.875, 2.053, 2.494], "birefringence": 0.619, "reflectance_below_the_gap": 0.134, "electronic_polarisability_Å3_per_formula_unit": 8.54, "static_permittivity_tensor": [[5.53, 0, -1.21], [0, 5.02, 0], [-1.21, 0, 11.7]], "electronic_permittivity_tensor": [[4.35, 0, -0.49], [0, 3.52, 0], [-0.49, 0, 6.09]], "born_charges_e": [{"site": "Ge", "mean": 3.26, "tensor": [[2.97, 0.8, -0.24], [-0.31, 2.92, 0.15], [-0.13, -0.45, 3.88]]}, {"site": "O", "mean": -2.14, "tensor": [[-2.26, 1.11, -0.14], [1.18, -2.6, 0.39], [-0.19, 0.5, -1.56]]}, {"site": "Se", "mean": -1.11, "tensor": [[-0.7, 0.01, 0.38], [0.01, -0.32, -0.17], [0.31, -0.24, -2.32]]}], "infrared_active_frequencies_cm-1": [69, 75, 132, 163, 174, 190, 256, 267, 286, 296, 297, 453, 529, 792, 881], "permittivity_that_each_adds": [0.03, 0.01, 0.13, 0.01, 0.05, 0.86, 0.09, 0.96, 0.01, 0.1, 0.0, 0.08, 0.08, 0.22, 0.14], "other_optical_frequencies_cm-1": [31, 56, 73, 79, 83, 97, 141, 170, 230, 261, 271, 284, 297, 317, 469, 521, 791, 849], "highest_polar_longitudinal_frequency_cm-1": 926}, "structure": {"cell": {"a": 7.52, "b": 4.986, "c": 7.128, "beta": 102.85}, "sites": [["Ge", "4e", 0.139, 0.1841, 0.2831], ["O", "4e", 0.0664, 0.6471, 0.7185], ["Se", "4e", 0.3357, 0.1806, 0.5893]], "relaxed_in": "r²SCAN+rVV10", "starting_structure": "a calculated one from the Alexandria database"}, "ground_state": {"method": "r²SCAN+rVV10", "program": "dft", "energy_above_hull_meV_per_atom": 104, "magnetic_order": "none"}, "notes_on_the_results": {"notes": ["Light that passes straight through the layers has indices of 1.875 and 2.493, which differ by 0.618.", "For a field straight across the layers the static permittivity is 5.31. Of the 2.77 that the ions add to the mean permittivity, 0.96 comes from the vibration at 267 cm⁻¹ (kinetic energy 53% Ge and 46% Se), 0.86 from that at 190 cm⁻¹ (81% O and 12% Ge) and 0.22 from that at 792 cm⁻¹ (89% O and 11% Ge). The lowest vibration that adds 0.1 or more is at 132 cm⁻¹ (68% O and 23% Se), and adds 0.13. The polar vibrations' mean frequency, weighted by what each adds and taken over inverse squares, is 233 cm⁻¹. That leaves out those under 132 cm⁻¹, which together add only 0.04.", "The lowest optical vibration's kinetic energy is 85% Se and 12% O, and the highest one's 92% O.", "The structure's symmetry forbids piezoelectricity.", "The remaining notes are on the crystal's structure and ground state.", "The crystal's relaxation moved far from the starting structure."]}, "run_times": {"this_property": ["r²SCAN+rVV10 finite-difference Γ-point phonons with their ground state (12 atoms, 54 k-points): 1.7 min on 16 vCPUs (AMD EPYC).", "r²SCAN DFPT permittivity and Born charges with their ground state (12 atoms, 54 k-points, further k-points of its own for the field's response): 37 s on 16 vCPUs (AMD EPYC).", "Together these used 38 vCPU-minutes."]}}